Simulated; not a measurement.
{"formula": "SrMg2Cu2", "space_group": "I4/mmm", "property": "relaxed structure and formation energy", "method": {"name": "r²SCAN", "program": "dft", "known_error": "On alloys and other crystals with few anions or none in our tests, it missed measured formation enthalpies by 0.05 eV per atom and volumes by 1.5% on average. Its competing phases and elements may have used any of our builds. Put on one zero, their energies agreed within 0.13 meV per atom in nine of ten, but about one magnetic run in fifty ended in another state."}, "notes": ["A learned potential took the relaxation's first steps, and DFT finished it. No distortion of lower symmetry was looked for, except any that an order of spins or orbitals brings, so the crystal may be unstable against one.", "The hull is built from a list of measured and predicted phases of these elements, in the same method. Most of those were relaxed by a learned potential and then loosely by DFT, which in a few left the potential's cell as it was.", "In our tests the cohesive energies of 22 transition metals missed by 0.4 eV per atom on average, and a compound carries its elements' errors in proportion.", "The states at the Fermi level are averaged over about 0.1 eV.", "The formation energy is relative to fcc Sr (ferromagnetic in r²SCAN, unlike the real metal; the moments lower that metal by about 8 meV per Sr atom), hcp Mg and fcc Cu."], "values": {"formation_energy_eV_per_atom": -0.047, "energy_above_hull_meV_per_atom": 66, "cohesive_energy_eV_per_atom": 2.65, "band_gap_eV": 0.0, "states_at_fermi_level_per_eV_per_atom": 0.52, "unenhanced_sommerfeld_coefficient_mJ_per_K2_per_mol_of_atoms": 1.23, "density_g_per_cm3": 3.97, "volume_Å3_per_atom": 22.05, "magnetic_order": "none", "dimensions_of_bonding": 3, "is_polar": false, "nearest_neighbours_Å": {"Cu–Cu": 2.44, "Mg–Cu": 2.75, "Sr–Cu": 3.31}, "neighbours": {"Sr": "8 Cu at 3.31 Å and 8 Mg at 3.63 Å", "Mg": "4 Cu at 2.75 Å, 4 Mg at 3.08 Å and 4 Sr at 3.63 Å [distorted cuboctahedron]", "Cu": "1 Cu at 2.44 Å, 4 Mg at 2.75 Å and 4 Sr at 3.31 Å"}, "lowest_mixture_of_other_formulas": [{"formula": "MgCu2", "space_group": "Fd-3m", "share_of_atoms": 0.48, "formation_energy_eV_per_atom": -0.126, "structure_is_from": "the Materials Project"}, {"formula": "SrMg2", "space_group": "P6_3/mmc", "share_of_atoms": 0.36, "formation_energy_eV_per_atom": -0.111, "structure_is_from": "the Materials Project"}, {"formula": "SrCu", "space_group": "P6_3/mmc", "share_of_atoms": 0.16, "formation_energy_eV_per_atom": -0.076, "structure_is_from": "the Materials Project"}], "energy_above_that_mixture_meV_per_atom": 66}, "structure": {"cell": {"a": 4.359, "c": 11.608}, "sites": [["Sr", "2a", 0, 0, 0], ["Mg", "4d", 0, 0.5, 0.25], ["Cu", "4e", 0, 0, 0.395]], "relaxed_in": "r²SCAN", "before_relaxation": {"source": "a calculated one from the Alexandria database", "space_group": "I4/mmm", "cell": {"a": 4.34, "c": 11.898}, "sites": [["Sr", "2a", 0, 0, 0], ["Mg", "4d", 0, 0.5, 0.25], ["Cu", "4e", 0, 0, 0.3946]]}}, "notes_on_the_results": {"notes": ["Another structure of this formula, one from Alexandria in space group C2/m, lies 18 meV per atom below the crystal. That structure has a formation energy of −0.064 eV per atom and 23.0 Å³ per atom, and is listed with 5 atoms in its primitive cell. On its own mesh of k-points, that structure's gap is zero in r²SCAN.", "No lower state came from starting with parallel spins."]}, "run_times": {"relaxation_and_ground_state": ["The learned potential PET-MAD, first guess at the structure, which DFT may not use (5 atoms): 11 s on 4 vCPUs (AMD EPYC).", "r²SCAN single point, 5 runs (5 atoms): from 6 s (288 k-points, light settings) to 20 s (100 k-points, spin-polarised) on 4 vCPUs (Intel Xeon), summing to 57 s.", "r²SCAN relaxation (5 atoms, 400 k-points, 4 steps): 13 s on 4 vCPUs (Intel Xeon).", "r²SCAN relaxation (5 atoms, 864 k-points, 5 steps): 9 s on 16 vCPUs (Intel Xeon).", "r²SCAN single point with band energies (5 atoms, 400 k-points, bands at 184 k-points): 16 s on 4 vCPUs (Intel Xeon).", "Together these used 8.9 vCPU-minutes."]}}